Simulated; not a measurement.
{"formula": "Tl2HgF4", "space_group": "Cmmm", "property": "band gap", "method": {"name": "HSE06, without phonons or spin–orbit coupling, but for the values that name the coupling", "program": "dft", "known_error": "In our tests on 150 semiconductors to which it gave 1 to 4 eV, HSE06 missed the measured gap by 0.3 eV on average, and was up to about 1 eV too narrow in ionic ones."}, "notes": ["The change that spin–orbit coupling makes to the gap is from HSE06 made self-consistent with it.", "In our tests on five halides of Tl or Pb, HSE06's gap with the coupling was 0.4 to 1.0 eV narrower than the measured one.", "Coordinates of k are in the reciprocal axes of the conventional cell."], "structure": {"cell": {"a": 8.158, "b": 10.66, "c": 3.718}, "sites": [["Tl", "4e", 0.25, 0.25, 0], ["Hg", "2c", 0.5, 0, 0.5], ["F", "4g", 0.32, 0, 0], ["F", "4j", 0, 0.2886, 0.5]], "relaxed_in": "r²SCAN", "starting_structure": "a calculated one, made by putting other elements into a structure from the Materials Project or the Crystallography Open Database and relaxing it with the learned potential PET-OMat"}, "values": {"band_gap_eV": 2.9, "gap_type": "indirect", "valence_top_at": "zone-boundary point k = (0, 1, 0.5)", "conduction_bottom_at": "zone-boundary point k = (0, 1, 0)", "least_direct_gap_eV": 3.71, "least_direct_gap_at": "zone-boundary point k = (0, 1, 0)", "band_gap_with_spin_orbit_eV": 2.86, "least_direct_gap_with_spin_orbit_eV": 3.52}, "ground_state": {"method": "r²SCAN", "program": "dft", "energy_above_hull_meV_per_atom": 76, "band_gap_eV": 2.16, "band_gap_with_spin_orbit_eV": 2.12, "magnetic_order": "none"}, "run_times": {"this_property": ["HSE06 single point with band energies, 2 runs (7 atoms, bands at 2 k-points): 6 s (54 k-points) and 10 s (45 k-points) on 16 vCPUs.", "HSE06+SOC single point with band energies (7 atoms, 45 k-points, bands at 2 k-points): 38 s on 16 vCPUs (AMD EPYC).", "Together these used 14 vCPU-minutes."]}}